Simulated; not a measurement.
{"property": "hyperfine couplings of a paramagnetic defect, as ESR and ENDOR would see them", "host": "quartz-type GeO₂", "formula": "GeO2", "defect": "Al on a site of Ge next to N on a site of O", "symbol": "Al_Ge–N_O", "charge": 0, "spin_S": "1", "method": "Every coupling is calculated by DFT, and not measured, in the plane-wave PAW program VASP 6.6.1 (a patched build), with the tensors as in Szász, Hornos, Marsman and Gali (Phys. Rev. B 88, 075202). Each is under its method's name: the screened hybrid HSE06; DD-PBE0, an unscreened hybrid with a share of 1/ε∞ = 0.339 of exact exchange (with ε∞ from r²SCAN in our DFT code); the meta-GGA r²SCAN; or the GGA PBEsol. With less exact exchange a trapped carrier tends to spread further. The cell has 126 sites, on r²SCAN's lattice from our DFT code, with the Γ point alone, a cutoff of 400 eV and the PAW files Al_GW, Ge_d_GW, N and O. The starting structure and the spin came from an earlier search over sites, shapes and spins, in r²SCAN and HSE06 in our DFT code. HSE06 relaxed it at that spin, aiming at forces under 0.05 eV/Å. Each method was then made self-consistent at that one structure and spin, from HSE06's orbitals. The contact term includes VASP's perturbative term for the core's polarisation at N and O, which VASP finds with a GGA's potential in every method. It leaves out the frozen core's polarisation at Al and Ge. The calculation is scalar-relativistic, with no spin–orbit coupling, and so has no g shift and no orbital term. It has no vibrations either. Nuclear spins, moments and abundances are from EasySpin's table, after Stone (IAEA INDC(NDS)-0658 and 0650).", "lab_check": "For nuclei other than transition-metal guests' own, the method passed its check against 73 measured couplings of 45 centres: HSE06's median error in a coupling's size was 7%, with 65 within 30%. DD-PBE0's was 7%, r²SCAN's 10% and PBEsol's 19%. HSE06's median error in 16 measured quadrupole couplings' sizes was 8%, and 58 of 71 centres had the point group of their source's model. Signs weren't checked, and many of the measured values were read from abstracts or from others' tables. Another 8 measured centres have no finished calculation.", "known_error": "In tests in HSE06 on a few centres, the largest coupling of the atom with the most spin changed by up to 7% in a cell twice as large (5 centres, in SiC, AlN, Si₃N₄ and HfO₂), by up to 3% with a higher cutoff and finer grids (9 centres), and by under 1% when relaxed further (10). In the first two of those tests, weaker couplings changed by up to 11% and 6%. All of those were at the Γ point. For five more centres in smaller cells of InGaZnO₄, In₂O₃ and ZnO, three of them at a mean-value point, the higher cutoff and finer grids changed none by over 4%. In narrower gaps the spin reaches further, and the errors are larger: for Se⁺ in Si, in PBEsol, 512 sites on a mesh changed the nearest Si's coupling by about 20%, and a weaker one by over a factor of two. Each PAW file was tested on a few small radicals or free ions, against all-electron X2C in PySCF in the same functional, with the coupling's operator by our own code. Each isotope below has VASP's error in a for the worst test with s-like spin, and for the worst with pure p or d spin, whose a comes from polarisation alone, where there was such a test. Those errors are percentages of the all-electron HSE06 value, and a positive one lies on the side away from zero. With p or d spin, much of r²SCAN's and PBEsol's difference from HSE06 in a is this error in the core's treatment, so b and the atoms' spins compare the functionals more fairly. The field gradients weren't tested in that way. Quadrupole couplings of B, Zn, Ga, Ge and In may be somewhat off. Searching 61 defects again, with three times the random moves, found a lower state at 7 of their 183 stable charges (4%).", "definitions": "Couplings are for H = S·A·I, with the state's whole spin S, and include the sign of the isotope's magnetic moment. The isotropic part a is the contact term. The axial part b is half of the dipolar principal value of largest size, so an axial tensor has a + 2b along its axis and a − b across it. At g = 2, 28.0 MHz splits a line by 1 mT. Vzz is the electric field gradient's principal value of largest size, and η is |Vxx − Vyy|/|Vzz|. In the methods other than HSE06, b and Vzz are from the principal values whose axes lie nearest to HSE06's. An atom's spin is the net spin, in electrons, of all the space that is nearer to it than to any other atom, so a vacancy's is shared among its neighbours. The parts by angular momentum are those within its PAW sphere, which misses much of a diffuse orbital and can take in some of a neighbour's. Places are in Å from the defect's middle. They and the axes are in the Cartesian frame of the primitive cell below. A small v is a vacancy.", "notes": ["The quadrupole coupling of Al may be somewhat too small, through its PAW file."], "structure_in_HSE06": {"in_words": "One Al lies 0.39 Å from a 4-fold site of Ge, with 3 O at 1.70 to 1.71 Å and 1 N at 1.97 Å. One N lies on a 2-fold site of O, with 1 Ge at 1.88 Å and 1 Al at 1.97 Å. Those two atoms are 1.97 Å apart.", "atoms_as_element_x_y_z_spin": ["Al 0.60 0.29 0.73 0.00", "N -0.60 -0.29 -0.73 1.84", "O 2.10 0.45 -0.05 0.01", "O 0.26 -0.92 1.89 0.02", "O -0.23 1.75 1.08 0.05", "Ge -2.32 -0.21 -1.47 0.00"]}, "spin_on_all_atoms_by_element": {"HSE06": {"Al": 0.0, "Ge": 0.0, "N": 1.84, "O": 0.16}, "DD-PBE0": {"Al": 0.0, "Ge": 0.0, "N": 1.86, "O": 0.14}, "r²SCAN": {"Al": -0.01, "Ge": 0.0, "N": 1.8, "O": 0.21}, "PBEsol": {"Al": 0.0, "Ge": 0.01, "N": 1.7, "O": 0.29}}, "isotopes": {"¹⁴N": {"I": "1", "γ/2π_MHz/T": 3.078, "Q_barn": 0.02044, "natural_abundance_percent": 99.632, "tests_on_radicals": {"with s-like spin": {"all_electron_a_in_HSE06_MHz": 127, "VASP's_error_percent": {"HSE06": 2, "r²SCAN": 13, "PBEsol": 5}}, "with pure p spin": {"all_electron_a_in_HSE06_MHz": 26.2, "VASP's_error_percent": {"HSE06": 6, "r²SCAN": 67, "PBEsol": 22}}, "VASP's_error_in_b_in_HSE06_percent": 3}}, "²⁷Al": {"I": "5/2", "γ/2π_MHz/T": 11.103, "Q_barn": 0.1466, "natural_abundance_percent": 100.0, "tests_on_radicals": {"with s-like spin": {"all_electron_a_in_HSE06_MHz": 640, "VASP's_error_percent": {"HSE06": -1, "r²SCAN": -5, "PBEsol": 0}}, "with pure p spin": {"all_electron_a_in_HSE06_MHz": -118, "VASP's_error_percent": {"HSE06": 4, "r²SCAN": 11, "PBEsol": -4}}, "VASP's_error_in_b_in_HSE06_percent": 0}}, "⁷³Ge": {"I": "9/2", "γ/2π_MHz/T": -1.49, "Q_barn": -0.19, "natural_abundance_percent": 7.73, "tests_on_radicals": {"with s-like spin": {"all_electron_a_in_HSE06_MHz": -209, "VASP's_error_percent": {"HSE06": -3, "r²SCAN": -4, "PBEsol": 0}}, "with pure p spin": {"all_electron_a_in_HSE06_MHz": -60.2, "VASP's_error_percent": {"HSE06": -12, "r²SCAN": -18, "PBEsol": 1}}, "VASP's_error_in_b_in_HSE06_percent": -1}}, "¹⁷O": {"I": "5/2", "γ/2π_MHz/T": -5.774, "Q_barn": -0.0256, "natural_abundance_percent": 0.038, "tests_on_radicals": {"with s-like spin": {"all_electron_a_in_HSE06_MHz": -275, "VASP's_error_percent": {"HSE06": 3, "r²SCAN": 15, "PBEsol": 6}}, "with pure p spin": {"all_electron_a_in_HSE06_MHz": -58.8, "VASP's_error_percent": {"HSE06": 5, "r²SCAN": 69, "PBEsol": 19}}, "VASP's_error_in_b_in_HSE06_percent": 2}}}, "about_the_shells": "No symmetry was imposed on the runs. The approximate point group has those of the crystal's operations that keep the nearby atoms within 0.07 Å (0.2 Å in a flexible network, if its bonds match), and the main spins and their couplings within 15%, in HSE06 or on a mesh if one was run. Spins and tensors are averaged over it, since the supercell and its k-point often have less symmetry than the defect. Where they split like nuclei by more than that, the group found is too low. A shell is the nuclei of one element that lie about as far from the defect's middle and whose principal values match within about 5% of the largest, by symmetry or by chance. Its values are their mean, and its place, neighbours and axis are those of one of them. Only the defect's own atoms, those with the most spin and the most strongly coupled are given, and none that lies nearly as close to the defect's image in the next cell. The values are for one frozen structure, whose spin can be gathered on fewer atoms than ESR finds. A real centre that hops or tunnels between like distortions shows their average, and one on another of the host's sites may differ.", "approximate_point_group": "C1", "shells": [{"nucleus": "¹⁴N", "count": 1, "role": "the defect's own and the one with the most spin in HSE06", "place_Å": "-0.60 -0.29 -0.73", "neighbours": "1 Ge at 1.88 Å and 1 Al at 1.97 Å", "spin_on_each_atom": {"HSE06": 1.836, "DD-PBE0": 1.862, "r²SCAN": 1.799, "PBEsol": 1.701}, "spin_in_its_sphere_in_HSE06": {"s": 0.041, "p": 1.185}, "isotropic_a_MHz": {"HSE06": 23.9, "DD-PBE0": 26.7, "r²SCAN": 50.4, "PBEsol": 18.5}, "core's_part_of_a_in_HSE06_MHz": -44.4, "axial_b_MHz": {"HSE06": -22.1, "DD-PBE0": -22.4, "r²SCAN": -21.8, "PBEsol": -20.1}, "principal_values_in_HSE06_MHz": [46.7, 45.4, -20.4], "axis_of_b_in_HSE06": "0.84 0.08 0.54", "quadrupole_coupling_eQVzz/h_MHz": {"HSE06": -4.27, "DD-PBE0": -4.37, "r²SCAN": -4.05, "PBEsol": -3.55}, "η_in_HSE06": 0.02}, {"nucleus": "²⁷Al", "count": 1, "role": "the defect's own", "place_Å": "0.60 0.29 0.73", "from_the_nearest_atom_with_the_most_spin_Å": 1.97, "neighbours": "3 O at 1.70 to 1.71 Å and 1 N at 1.97 Å", "spin_on_each_atom": {"HSE06": -0.002, "DD-PBE0": -0.002, "r²SCAN": -0.007, "PBEsol": -0.002}, "spin_in_its_sphere_in_HSE06": {"s": -0.003, "p": -0.006, "d": 0.001}, "isotropic_a_MHz": {"HSE06": -13.3, "DD-PBE0": -13.5, "r²SCAN": -15.7, "PBEsol": -13.2}, "axial_b_MHz": {"HSE06": 1.31, "DD-PBE0": 1.32, "r²SCAN": 1.03, "PBEsol": 1.17}, "principal_values_in_HSE06_MHz": [-14.7, -14.5, -10.7], "axis_of_b_in_HSE06": "0.67 0.23 0.71", "quadrupole_coupling_eQVzz/h_MHz": {"HSE06": 17.5, "DD-PBE0": 17.8, "r²SCAN": 16.5, "PBEsol": 16.3}, "η_in_HSE06": 0.26}, {"nucleus": "⁷³Ge", "count": 1, "place_Å": "-2.32 -0.21 -1.47", "from_the_nearest_atom_with_the_most_spin_Å": 1.88, "neighbours": "3 O at 1.73 Å and 1 N at 1.88 Å", "spin_on_each_atom": {"HSE06": 0.001, "DD-PBE0": -0.001, "r²SCAN": -0.005, "PBEsol": 0.002}, "spin_in_its_sphere_in_HSE06": {"s": -0.009, "p": -0.019, "d": 0.012}, "isotropic_a_MHz": {"HSE06": 14.2, "DD-PBE0": 14.8, "r²SCAN": 15.3, "PBEsol": 14.5}, "axial_b_MHz": {"HSE06": 0.5, "DD-PBE0": 0.55, "r²SCAN": 0.61, "PBEsol": 0.46}, "principal_values_in_HSE06_MHz": [15.2, 13.8, 13.5], "axis_of_b_in_HSE06": "0.95 -0.29 0.08", "quadrupole_coupling_eQVzz/h_MHz": {"HSE06": -23.4, "DD-PBE0": -24.7, "r²SCAN": -19.5, "PBEsol": -17.5}, "η_in_HSE06": 0.43}, {"nucleus": "¹⁷O", "count": 1, "place_Å": "-0.23 1.75 1.08", "from_the_nearest_atom_with_the_most_spin_Å": 2.76, "neighbours": "1 Al at 1.71 Å and 1 Ge at 1.72 Å", "spin_on_each_atom": {"HSE06": 0.047, "DD-PBE0": 0.038, "r²SCAN": 0.062, "PBEsol": 0.087}, "spin_in_its_sphere_in_HSE06": {"s": 0.002, "p": 0.042}, "isotropic_a_MHz": {"HSE06": -5.98, "DD-PBE0": -6.16, "r²SCAN": -7.39, "PBEsol": -4.73}, "core's_part_of_a_in_HSE06_MHz": 3.44, "axial_b_MHz": {"HSE06": -4.15, "DD-PBE0": -3.54, "r²SCAN": -5.33, "PBEsol": -6.81}, "principal_values_in_HSE06_MHz": [-14.3, -2.06, -1.59], "axis_of_b_in_HSE06": "0.47 0.63 0.62", "quadrupole_coupling_eQVzz/h_MHz": {"HSE06": -5.87, "DD-PBE0": -5.96, "r²SCAN": -5.54, "PBEsol": -5.36}, "η_in_HSE06": 0.15}, {"nucleus": "¹⁷O", "count": 1, "place_Å": "-3.10 0.42 -0.06", "from_the_nearest_atom_with_the_most_spin_Å": 2.68, "neighbours": "2 Ge at 1.73 to 1.74 Å", "spin_on_each_atom": {"HSE06": 0.028, "DD-PBE0": 0.025, "r²SCAN": 0.032, "PBEsol": 0.039}, "spin_in_its_sphere_in_HSE06": {"s": 0.002, "p": 0.023}, "isotropic_a_MHz": {"HSE06": -8.92, "DD-PBE0": -9.03, "r²SCAN": -9.39, "PBEsol": -8.21}, "core's_part_of_a_in_HSE06_MHz": 1.8, "axial_b_MHz": {"HSE06": -2.33, "DD-PBE0": -2.17, "r²SCAN": -2.65, "PBEsol": -2.92}, "principal_values_in_HSE06_MHz": [-13.6, -7.25, -5.93], "axis_of_b_in_HSE06": "0.90 -0.44 -0.04", "quadrupole_coupling_eQVzz/h_MHz": {"HSE06": -7.5, "DD-PBE0": -7.56, "r²SCAN": -7.19, "PBEsol": -7.13}, "η_in_HSE06": 0.56}, {"nucleus": "¹⁷O", "count": 1, "place_Å": "0.26 -0.92 1.89", "from_the_nearest_atom_with_the_most_spin_Å": 2.82, "neighbours": "1 Al at 1.71 Å and 1 Ge at 1.71 Å", "spin_on_each_atom": {"HSE06": 0.023, "DD-PBE0": 0.019, "r²SCAN": 0.032, "PBEsol": 0.047}, "spin_in_its_sphere_in_HSE06": {"s": 0.001, "p": 0.021}, "isotropic_a_MHz": {"HSE06": -3.47, "DD-PBE0": -3.46, "r²SCAN": -4.27, "PBEsol": -3.1}, "core's_part_of_a_in_HSE06_MHz": 1.68, "axial_b_MHz": {"HSE06": -2.22, "DD-PBE0": -1.9, "r²SCAN": -2.94, "PBEsol": -3.89}, "principal_values_in_HSE06_MHz": [-7.92, -1.4, -1.09], "axis_of_b_in_HSE06": "0.46 0.17 0.87", "quadrupole_coupling_eQVzz/h_MHz": {"HSE06": -5.95, "DD-PBE0": -5.99, "r²SCAN": -5.67, "PBEsol": -5.6}, "η_in_HSE06": 0.23}, {"nucleus": "¹⁷O", "count": 1, "place_Å": "-0.33 2.50 -1.92", "from_the_nearest_atom_with_the_most_spin_Å": 3.05, "neighbours": "2 Ge at 1.74 Å", "spin_on_each_atom": {"HSE06": 0.011, "DD-PBE0": 0.011, "r²SCAN": 0.013, "PBEsol": 0.016}, "spin_in_its_sphere_in_HSE06": {"s": 0.001, "p": 0.008}, "isotropic_a_MHz": {"HSE06": -3.46, "DD-PBE0": -3.45, "r²SCAN": -4.17, "PBEsol": -3.5}, "core's_part_of_a_in_HSE06_MHz": 0.64, "axial_b_MHz": {"HSE06": -1.11, "DD-PBE0": -1.04, "r²SCAN": -1.28, "PBEsol": -1.37}, "principal_values_in_HSE06_MHz": [-5.68, -2.38, -2.32], "axis_of_b_in_HSE06": "-0.01 0.87 -0.49", "quadrupole_coupling_eQVzz/h_MHz": {"HSE06": -7.56, "DD-PBE0": -7.6, "r²SCAN": -7.29, "PBEsol": -7.3}, "η_in_HSE06": 0.63}, {"nucleus": "¹⁷O", "count": 1, "place_Å": "0.21 -0.89 -3.74", "from_the_nearest_atom_with_the_most_spin_Å": 3.18, "neighbours": "2 Ge at 1.75 Å", "spin_on_each_atom": {"HSE06": 0.009, "DD-PBE0": 0.009, "r²SCAN": 0.011, "PBEsol": 0.014}, "spin_in_its_sphere_in_HSE06": {"s": 0.001, "p": 0.007}, "isotropic_a_MHz": {"HSE06": -2.61, "DD-PBE0": -2.56, "r²SCAN": -3.19, "PBEsol": -2.75}, "core's_part_of_a_in_HSE06_MHz": 0.52, "axial_b_MHz": {"HSE06": -0.95, "DD-PBE0": -0.88, "r²SCAN": -1.13, "PBEsol": -1.23}, "principal_values_in_HSE06_MHz": [-4.5, -1.68, -1.64], "axis_of_b_in_HSE06": "-0.25 0.31 0.92", "quadrupole_coupling_eQVzz/h_MHz": {"HSE06": -7.36, "DD-PBE0": -7.4, "r²SCAN": -7.09, "PBEsol": -7.12}, "η_in_HSE06": 0.67}], "zero_field_splitting": {"about": "It's for H = D(Sz² − S(S+1)/3) + E(Sx² − Sy²), and has only the electrons' magnetic dipole interaction, in one spin-polarised determinant. That leaves out spin–orbit coupling, which matters beside heavier atoms, or where two spins share one atom or a diatomic. It isn't corrected for spin contamination, which can change it by tens of per cent. A D or an E under about 150 MHz can be wholly the supercell's, and where E is near D/3, D's sign means little. Unless symmetry makes it zero, a small E beside a large D is rough, and is given only as a bound. It missed its check against 8 measured centres in diamond, SiC and h-BN: HSE06's median error in D's size was 42%, with 6 too large, and PBEsol's was 23%.", "D_MHz": {"HSE06": 51463, "DD-PBE0": 52955, "r²SCAN": 51545, "PBEsol": 42649}, "size_of_E_MHz": {"HSE06": "under 490", "DD-PBE0": "under 490", "r²SCAN": "under 520", "PBEsol": "under 430"}, "axis_in_HSE06": "0.83 0.08 0.55"}, "agreement_between_methods": {"about": "Each is against HSE06. The overlap is 1 − Σ|s − s′|/Σ(|s| + |s′|) over all atoms, and is 1 where their spins are the same. The counts and the mean are over the shells above that have a principal value of 5 MHz or more in HSE06, and the mean is of the changes' sizes, in the principal value whose axis lies nearest to that of HSE06's largest.", "DD-PBE0": {"overlap_of_the_atoms'_spins": 0.99, "shells_with_the_same_sign_of_a": "7 of 7", "same_strongest_shell": true, "mean_change_in_the_largest_principal_value_percent": 5}, "r²SCAN": {"overlap_of_the_atoms'_spins": 0.98, "shells_with_the_same_sign_of_a": "7 of 7", "same_strongest_shell": true, "mean_change_in_the_largest_principal_value_percent": 23}, "PBEsol": {"overlap_of_the_atoms'_spins": 0.93, "shells_with_the_same_sign_of_a": "7 of 7", "same_strongest_shell": true, "mean_change_in_the_largest_principal_value_percent": 14}}, "host_crystal": {"space_group": "P3_121", "primitive_cell_Å": ["4.9873 0.0000 0.0000", "-2.4936 4.3191 0.0000", "0.0000 0.0000 5.6746"], "supercell_matrix": [[0, 1, -2], [2, -1, 0], [-3, -2, 0]], "nearest_image_Å": 12.4}, "run_times": ["a rough start in PBEsol or PBEsol+U, an HSE06 relaxation, and the couplings in HSE06 and then in the three other methods, in VASP (126 atoms): 6,819 s on 16 vCPUs (Intel Xeon)."]}